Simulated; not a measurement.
{"fragment": "Ti(CH3)2Cp2", "formula": "TiC12H16", "abbreviations": {"Cp": "cyclopentadienyl, C5H5"}, "face": "Ti₅Si₃(0001)", "about": "Part of a network of reactions for the thermal atomic layer deposition of Ti5Si3 on itself. The slab was cut from the crystal at rev-vdW-DF2's lattice (a = 7.444, c = 5.105 Å), and is 7.7 Å thick, with its lowest 53% of atoms held and Si and Ti outermost. In rev-vdW-DF2 it had the lowest surface energy of 13 endings of 3 low-index faces that aren't polar, each in its smallest cell, at chemical potentials midway between those of the film's equilibria with its two neighbouring solids. It's a magnet in rev-vdW-DF2, with up to 0.3 μB on an atom, and the learned potentials that proposed its structures take no spin. In rev-vdW-DF2's tests of this slab with Cl, CO and an adatom, a finer k-mesh than the energies' moved an energy of adsorption by up to 0.005 eV (0.2%), and more held layers by 0.08 eV (3.8%), where the percentages are of those energies' mean size. The moments lie in the slab's held underside, and the calculated crystal has none. They vary by a few μB a cell with the method and the k-mesh, at little cost in energy. r²SCAN+rVV10 would make the clean slab a stronger magnet, and 10 meV an atom lower than without spin, but that state isn't used.", "method": "Plane-wave PAW DFT. rev-vdW-DF2 made the structures and vibrations, from starts that learned potentials proposed, and r²SCAN+rVV10, optB88-vdW and RPBE are single points on those structures. optB88-vdW is close kin to rev-vdW-DF2, so their agreement shows little, and RPBE has no dispersion, so it binds large fragments too weakly. A star marks what is adsorbed. Each fragment is alone in its cell on a clean face, where a film that grows is crowded and rough. Energies are electronic, with no zero-point energy unless they say so. The slab is Ti54Si36, with its lowest 48 atoms held, in a cell of 1.44 nm² by 27.5 Å, with a dipole correction. Its k-mesh is 2×2 shifted for structures and 2×2 shifted for energies, which are extrapolated from a Gaussian smearing of 0.2 eV. Each energy had a search for lower electronic states. rev-vdW-DF2's also tested for a magnet, and the other methods have spin only where it found one. Free molecules and solids were relaxed in rev-vdW-DF2 too, in cells and meshes of their own, and each method has one cutoff for them and the slab. Atoms count as bonded within 1.22 times the sum of their covalent radii plus 0.1 Å, and hollows of different stacking aren't told apart. Wavenumbers are with the slab held still, so by the reduced mass the stretch of a bond to one of its atoms is too low, by up to about half where that atom is much the lighter.", "search": "The learned potential PET-MAD relaxed 112 starts, which were made by bringing the free molecule down onto the face, so a form that lies behind a barrier isn't among them. It then tried 96 changes to the lowest. Another learned potential relaxed 144 more starts. DFT relaxed 4 of the proposed structures. Its metal stayed off the slab. ", "known_errors": ["Against 9 binding energies of H, O and small molecules on Ru, Rh and Ir, derived from measurements, the mean absolute error was 0.33 eV (29% of the mean size) in rev-vdW-DF2, 0.49 (43%) in r²SCAN+rVV10, 0.33 (29%) in optB88-vdW and 0.29 (25%) in RPBE. In rev-vdW-DF2, all of them were too strong. RPBE's error is mostly that of NH₃ and two alkanes, which it binds too weakly or not at all. In rev-vdW-DF2, 7 differences between them of over 0.2 eV (0.61 on average) were 25% off, and 100% had the right sign. So rev-vdW-DF2 missed our pass mark (0.2 eV and 25%, with differences under 50% off and 85% right in sign). Trends between faces are barely tested. No measured case had a halogen, a precursor or a large ligand, or was on Mo or a compound.", "In all 26 whole reactions that were checked against tabulated enthalpies (of metal halides, carbonyls and RuO₄), all four methods put the way from the gaseous precursor to the film too far uphill, by a mean 1.6 to 1.9 eV a molecule (47% to 57% of the mean size). Their spread doesn't show this error, and how it's shared among the steps is unknown.", "A random 75 early fragments were searched again, about three times as hard and from another seed. In rev-vdW-DF2 that found a state over 0.1 eV lower (3% of a mean formation energy) in 6 of them, by at most 0.8 eV. The larger ones among them had had about 50 to 65 starts on PET-MAD, where later ones have 112."], "first_starts_that_became_something_else_on_PET-MAD": {"Ti(CH3)Cp2* + CH3*": 3}, "adsorption_energy_eV": {"reaction": "Ti(CH3)2Cp2(g) → Ti(CH3)2Cp2*", "rev-vdW-DF2": -1.81, "r²SCAN+rVV10": -1.92, "optB88-vdW": -1.82, "RPBE": -0.14, "range": "1.78 eV, 125% of their mean size (0.11 eV without RPBE)", "signs": "agree"}, "formation_energy_eV": {"reaction": "Ti(solid) + 12 CH4(g) → Ti(CH3)2Cp2* + 16 H2(g)", "rev-vdW-DF2": 9.64, "r²SCAN+rVV10": 10.82, "optB88-vdW": 9.46, "RPBE": 13.18, "range": "3.72 eV, 35% of their mean size (1.36 eV without RPBE)", "signs": "agree"}, "desorption": {"about": "Whole, by detailed balance with an ideal gas, assuming that every collision sticks with no barrier, on 15 sites a nm². It may react sooner. The adsorbate's atoms vibrate harmonically on a rigid slab, with imaginary modes and those under 50 cm⁻¹ raised to that, which understates the entropy of what is loosely bound.", "°C": [200, 300, 400], "rev-vdW-DF2_zero_point_change_on_adsorbing_eV": -0.07, "free_energy_of_adsorption_at_10_Pa_eV": {"rev-vdW-DF2": [-0.45, -0.17, 0.12], "r²SCAN+rVV10": [-0.56, -0.28, 0.01], "optB88-vdW": [-0.46, -0.17, 0.11]}, "log10_rate_constant_per_s": {"rev-vdW-DF2": [-1.1, 2.2, 4.6], "r²SCAN+rVV10": [-2.3, 1.3, 3.7], "optB88-vdW": [-1.2, 2.2, 4.5], "range": [1.2, 0.9, 0.9]}, "unbound_at_this_structure_or_too_weakly_bound_for_a_rate_in": ["RPBE"]}, "in_rev-vdW-DF2": {"bonded": "C to 1 Ti (×2); C to 3 Ti; H to 1 Ti", "bonds_to_the_slab_Å": {"C10–Ti(s)": [2.26], "C12–Ti(s)": [2.4, 2.41, 2.41], "H13–Ti(s)": [2.01], "C14–Ti(s)": [2.26]}, "own_bonds_Å": {"Ti1–C2": 2.19, "Ti1–C6": 2.17, "Ti1–C10": 2.38, "Ti1–C12": 2.51, "C10–C12": 1.5, "C12–H13": 1.15, "Ti1–C14": 2.42, "C12–C14": 1.51, "Ti1–C16": 2.4, "C14–C16": 1.44, "Ti1–C18": 2.37, "C10–C18": 1.44, "C16–C18": 1.39, "Ti1–C20": 2.39, "Ti1–C22": 2.38, "C20–C22": 1.42, "Ti1–C24": 2.4, "C22–C24": 1.42, "Ti1–C26": 2.42, "C24–C26": 1.41, "Ti1–C28": 2.41, "C20–C28": 1.41, "C26–C28": 1.42}, "bader_charge_e": -0.75, "bader_charges_e": {"Ti1": 1.7, "C2": -0.38, "C6": -0.35, "C10": -0.36, "C12": -0.47, "C14": -0.34, "C16": -0.09, "C18": -0.13, "C20": -0.14, "C22": -0.15, "C24": -0.11, "C26": -0.11, "C28": -0.11}, "work_function_eV": {"clean": 4.54, "with_it": 4.15}, "d_band_centre_of_the_bonded_atoms_when_clean_eV": 0.95, "moment_of_the_cell_μB": {"clean": 1.9, "with_it": 2.99}, "largest_move_of_a_slab_atom_Å": 0.19, "wavenumbers_cm-1": "37 49 56 63 81 97 149 151 187 194 218 233 239 247 262 273 294 310 344 366 396 449 459 516 548 551 567 596 597 627 668 674 695 752 791 804 811 811 816 833 835 858 882 887 895 905 1010 1016 1020 1039 1060 1062 1073 1086 1118 1133 1136 1220 1224 1254 1320 1354 1368 1372 1385 1395 1399 1406 1428 1433 1439 2422 2914 2924 2986 3001 3002 3016 3056 3069 3112 3131 3135 3144 3152 3153 3163", "poses_and_their_eV_above_it_on_the_structures_mesh": [["C to 1 Ti (×2); C to 3 Ti; H to 1 Ti", 0.0], ["C to 3 Ti; H to 1 Ti; C to 1 Ti (×2)", 0.0]], "structure_Å": "Ti1 0.00 0.00 4.03; C2 1.37 -1.68 3.71; H3 2.29 -1.40 3.18; H4 1.65 -2.06 4.71; H5 0.91 -2.53 3.16; C6 1.45 0.89 5.39; H7 1.65 0.19 6.21; H8 2.38 1.06 4.84; H9 1.12 1.85 5.83; C10 -1.12 0.90 2.14; H11 -2.14 0.50 2.15; C12 0.05 0.17 1.53; H13 0.05 -0.96 1.72; C14 1.21 0.90 2.15; H15 2.22 0.48 2.24; C16 0.73 2.00 2.93; H17 1.37 2.73 3.43; C18 -0.66 2.00 2.94; H19 -1.30 2.73 3.42; C20 -2.20 0.20 4.94; H21 -2.83 1.04 4.65; C22 -2.12 -1.05 4.26; H23 -2.67 -1.34 3.36; C24 -1.20 -1.87 4.96; H25 -0.91 -2.88 4.69; C26 -0.71 -1.12 6.06; H27 0.05 -1.46 6.76; C28 -1.33 0.15 6.05; H29 -1.14 0.95 6.75; Ti(s) -1.47 1.12 -0.09; Ti(s) 0.05 -1.46 -0.22; Ti(s) 1.58 1.12 -0.07"}, "doubts": ["Some of these results are doubtful; see the notes after them."], "notes_on_the_results": {"doubts": ["It has no spin in r²SCAN+rVV10, which would make the slab a stronger magnet. Its energy includes rev-vdW-DF2's change with spin less the clean slab's, of -0.02 eV.", "It had the program's warning on its electronic state: unconfirmed state."]}, "run_times": ["a search for a fragment's poses with the learned potential PET-MAD (119 atoms): 1,800 s on 16 vCPUs (Intel Xeon).", "relaxations with a learned potential, and not DFT (119 atoms): 34 s on one shared H100.", "rev-vdW-DF2 relaxation of a slab, 5 runs (90 to 119 atoms): 550 to 2,403 s each on 16 vCPUs (AMD EPYC, Intel Xeon).", "rev-vdW-DF2 single point on a slab, with a search for lower electronic states, 5 runs (90 to 119 atoms): 37 to 5,078 s each on 16 vCPUs (AMD EPYC, Intel Xeon).", "r²SCAN+rVV10 single point on a slab, with a search for lower electronic states, 2 runs (90 to 119 atoms): 142 to 191 s each on 16 vCPUs (AMD EPYC).", "optB88-vdW single point on a slab, with a search for lower electronic states, 2 runs (90 to 119 atoms): 834 to 1,311 s each on 16 vCPUs (AMD EPYC, Intel Xeon).", "RPBE single point on a slab, with a search for lower electronic states, 2 runs (90 to 119 atoms): 831 to 937 s each on 16 vCPUs (AMD EPYC).", "rev-vdW-DF2 force constants of an adsorbate by finite differences in the DFT code, 5 runs (119 atoms): 1,400 to 2,553 s each on 16 vCPUs (AMD EPYC, Intel Xeon)."]}